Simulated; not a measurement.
{"formula": "Mn2VAl", "space_group": "P4/mmm", "property": "magnetic moments under pressure", "method": {"name": "r²SCAN, from cells of slightly less and more volume with the shape and atoms relaxed, at 0 K", "program": "dft", "known_error": "In our tests of r²SCAN on three strongly magnetic metals, the net moment's fall with pressure was within 12% of the measured one in two of them, but three times too small in YFe₂, and in 29 crystals whose d ln m/d ln V was 1 or more, another meta-GGA found no magnetic order in half, and typically differed by a factor of two in the rest."}, "notes": ["r²SCAN can give V, Cr or Mn moments that are too large, or that the real metal lacks, and may then make it far too soft. In one test, on ten metals in which a third or more of the atoms were of those elements and had at least 1 μB, three bulk moduli were 24 to 43% below the measured ones, and the rest within 18%.", "The remaining notes are on the crystal's structure and ground state.", "r²SCAN can give a metal moments that are too large, or that the real one lacks, and can choose the wrong order.", "r²SCAN's large moments on Mn made several metals' volumes over 5% too large in our tests."], "structure": {"cell": {"a": 4.256, "c": 3.073}, "sites": [["Mn", "2e", 0, 0.5, 0.5], ["V", "1a", 0, 0, 0], ["Al", "1c", 0.5, 0.5, 0]], "relaxed_in": "r²SCAN", "starting_structure": "a calculated one from the Open Quantum Materials Database"}, "values": {"log_moment_slope_with_log_volume": 0.96, "hydrostatic_bulk_modulus_GPa": 108}, "ground_state": {"method": "r²SCAN", "program": "dft", "energy_above_hull_meV_per_atom": 22, "magnetic_order": "ferrimagnetic"}, "notes_on_the_results": {"notes": ["With 2% less and more volume (steps of 0.02 in ln V), and the shape and atoms relaxed, in the same magnetic order, the pressure changes by +2.24 and −2.07 GPa, which is a bulk modulus of 108 GPa. Each 1% of volume changes a by 0.34% and c by 0.32%.", "The integral of the spin density's size, which is 2.39 μB per atom, changes by −1.96% when squeezed and by +1.88% when stretched, so d ln m/d ln V is 0.96. The net moment changes by −0.020 and +0.013 μB per formula unit.", "The remaining notes are on the crystal's structure and ground state.", "The crystal lies 22 meV per atom above another structure of this formula, one from the Materials Project in space group Fm-3m."]}, "run_times": {"this_property": ["r²SCAN relaxation in a fixed cell, 5 runs (4 atoms, 3,630 k-points, spin-polarised, 1 step): 7 to 22 s each on 16 vCPUs, summing to 66 s."]}}